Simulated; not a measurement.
{"formula": "Sc5IrAu2", "space_group": "Pbam", "property": "Mössbauer parameters", "of": {"nucleus": "193Ir"}, "method": {"name": "r²SCAN", "program": "dft", "known_error": "These runs use's own PAW data, which differ from the ground state's."}, "notes": ["Spin–orbit coupling is left out, which can move the gradients at and beside Ir and Au. In our tests it moved some heavy elements' by next to nothing, and Bi's in Bi₂Se₃ by over half.", "Where the asymmetry is near 1, the signs and Vzz's axis say little."], "structure": {"cell": {"a": 6.357, "b": 11.039, "c": 4.611}, "sites": [["Sc", "2a", 0, 0, 0], ["Sc", "4g", 0.147, 0.2858, 0], ["Sc", "4h", 0.1724, 0.5953, 0.5], ["Ir", "2c", 0, 0.5, 0], ["Au", "4h", 0.0878, 0.8479, 0.5]], "relaxed_in": "r²SCAN", "starting_structure": "a calculated one from the Alexandria database"}, "values": {"sites": {"Ir": {"isomer_shift_mm_per_s": 2.76, "quadrupole_splitting_mm_per_s": 6.81, "Vzz_1e21_V_per_m2": 38.4, "asymmetry": 0.98}}}, "ground_state": {"method": "r²SCAN", "program": "dft", "energy_above_hull_meV_per_atom": 19, "magnetic_order": "none"}, "notes_on_the_results": {"notes": ["The parameters are for atoms at rest. Velocities are for the γ ray of 73 keV. The splitting has the sign of eQVzz, for the ground level's tabulated quadrupole moment Q of +751 mb (Stone, IAEA, INDC(NDS)-0833, 2021).", "At Ir the asymmetry is so near 1 that the quadrupole splitting and Vzz have no sign.", "By Löwdin's projections in the DFT code, Ir's d orbitals hold 8.18 electrons, and dxy + dx²−y² − (dxz + dyz)/2 − dz² is +0.04, with z along the axis of Vzz. These counts move charge from anions to cations, so they compare only between sites with like neighbours, and to about 0.03 electron. A positive imbalance makes Vzz more positive, but uneven p orbitals, which aren't counted, often outweigh it.", "The isomer shift is against Ir metal, from the density at the nucleus by a straight line that is fitted to the measured shifts of 7 sites. So few sites make the known error itself unsure, and five of them are complex ions, which we calculated in salts of our own choice."]}, "run_times": {"this_property": ["r²SCAN single point with electric field gradients (16 atoms, 560 k-points): 2.6 min on 4 vCPUs (Intel Xeon).", "r²SCAN single point with electric field gradients on a coarser k-mesh as a check (16 atoms, 288 k-points): 66 s on 4 vCPUs (Intel Xeon).", "r²SCAN single point (16 atoms, 288 k-points): 26 s on 16 vCPUs (Intel Xeon).", "Together these used 22 vCPU-minutes."]}}